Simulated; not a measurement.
{"formula": "Ti5NbBi2", "space_group": "P-4m2", "property": "magnetic moments under pressure", "method": {"name": "r²SCAN, from cells of slightly less and more volume with the shape and atoms relaxed, at 0 K", "program": "dft", "known_error": "In our tests of r²SCAN on three strongly magnetic metals, the net moment's fall with pressure was within 12% of the measured one in two of them, but three times too small in YFe₂, and in 29 crystals whose d ln m/d ln V was 1 or more, another meta-GGA found no magnetic order in half, and typically differed by a factor of two in the rest."}, "notes": ["The values leave out spin–orbit coupling.", "The remaining notes are on the crystal's structure and ground state.", "r²SCAN can give a metal moments that are too large, or that the real one lacks, and can choose the wrong order."], "structure": {"cell": {"a": 5.321, "c": 5.318}, "sites": [["Ti", "1a", 0, 0, 0], ["Ti", "4k", 0.2473, 0.5, 0.2643], ["Nb", "1d", 0, 0, 0.5], ["Bi", "2g", 0, 0.5, 0.7628]], "relaxed_in": "r²SCAN", "starting_structure": "a guess, made by putting other elements into another crystal's structure, and relaxing or resizing it with learned potentials"}, "values": {"log_moment_slope_with_log_volume": 1.59, "hydrostatic_bulk_modulus_GPa": 115}, "ground_state": {"method": "r²SCAN", "program": "dft", "energy_above_hull_meV_per_atom": 26, "magnetic_order": "ferromagnetic"}, "notes_on_the_results": {"notes": ["With 2% less and more volume (steps of 0.02 in ln V), and the shape and atoms relaxed, in the same magnetic order, the pressure changes by +2.41 and −2.20 GPa, which is a bulk modulus of 115 GPa. Each 1% of volume changes a by 0.34% and c by 0.32%.", "The integral of the spin density's size, which is 0.63 μB per atom, changes by −3.21% when squeezed and by +3.15% when stretched, so d ln m/d ln V is 1.59. The net moment changes by −0.077 and +0.067 μB per formula unit."]}, "run_times": {"this_property": ["r²SCAN relaxation in a fixed cell, 5 runs (8 atoms, 588 k-points, spin-polarised): from 22 s to 57 s (both of those: 3 steps) on 16 vCPUs, summing to 3.0 min."]}}